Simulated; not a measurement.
{"formula": "Pu4PCl5", "space_group": "C2/m", "property": "refractive index and optical absorption", "method": {"name": "r²SCAN+rVV10 by independent particles, moved to HSE06's gap, without excitons, local fields, phonons or spin–orbit coupling", "program": "dft"}, "notes": ["The remaining notes are on the crystal's structure and ground state.", "A partly filled 5f shell has several states in r²SCAN, and a calculation can end in one that is up to 0.1 eV per atom above the lowest, with another gap and another ranking of the magnetic orders.", "r²SCAN puts the filled 5f levels of plutonium too high and the empty ones too low, so the real gap may be much wider than r²SCAN's, as it was by 1.5 to 2 eV in our tests of three dioxides.", "r²SCAN+rVV10 can choose the wrong magnetic order, or give one to a crystal that really has none."], "caution": "Some of these results are doubtful; see the notes after them.", "structure": {"cell": {"a": 16.861, "b": 3.787, "c": 8.262, "beta": 100.39}, "sites": [["Pu", "4i", 0.1681, 0, 0.0683], ["Pu", "4i", 0.4909, 0, 0.757], ["P", "2a", 0, 0, 0], ["Cl", "2c", 0, 0, 0.5], ["Cl", "4i", 0.3243, 0, 0.6723], ["Cl", "4i", 0.3395, 0, 0.1976]], "relaxed_in": "r²SCAN+rVV10", "starting_structure": "a calculated one from the Alexandria database"}, "values": {"refractive_index_at_589_nm": null, "onset_of_direct_absorption_at_1_per_μm_eV": null}, "ground_state": {"method": "r²SCAN+rVV10", "program": "dft", "energy_above_hull_meV_per_atom": 40, "magnetic_order": "antiferromagnetic"}, "notes_on_the_results": {"notes": ["The unshifted direct gap is under 0.15 eV. The dipoles grow as one over that gap, and a shift doesn't shrink them, so the absorption near the edge can be far too high. So none of the figures in these notes is given as a value.", "Optical spectrum by independent particles, in the DFT code with r²SCAN+rVV10, without excitons, local fields, phonons or spin–orbit coupling. Every transition is moved up by 0.23 eV, which makes the least direct gap 0.38 eV, as in HSE06. That is also its band gap, to within 0.02 eV.", "The transition across r²SCAN+rVV10's least direct gap is weak: its Kane energy 2|p|²/m is 0.20 eV, as a mean over polarisations. That is summed over the 2 transitions within about 0.03 eV of the lowest. No transition at that point up to 3.0 eV higher has a mean Kane energy of 1 eV. But absorption is strong just above that gap, from transitions at other k-points, so this one doesn't describe the edge, which is given no Kane energy.", "Averaged over polarisations, absorption reaches 1 per μm (10⁴ cm⁻¹) at 0.38 eV, which is at the band gap of 0.37 eV, and 10 per μm at 0.41 eV. At 589 nm (2.10 eV) it is 41 per μm.", "The polarisations' onsets lie close together: their spread, from where one reaches 1 per μm to where all do, is 0.05 eV.", "Up to 7 eV, the mean ε₂, smoothed by 0.1 eV, has peaks of 20 at 0.7 eV, 16 at 1.3 eV and 3.7 at 5.9 eV.", "With the ions held, the mean permittivity is 23.61 in the static limit, for a long-wave index of 4.86 and a birefringence of 2.757. At 589 nm the mean refractive index is 1.70 (1.89 at 6° from a, 1.44 along b and 2.23 nearly perpendicular to the ab plane), with a birefringence of 0.787. That photon's energy lies above the direct gap, so the index there is the real part of a complex one, and can change fast with the wavelength. The mean index doesn't rise from 656 nm to 486, where it is 2.13 and 1.57, so it has no Abbe number.", "Sunlight (AM1.5G) offers 67.3 mA/cm² above the band gap of 0.37 eV, of which a film 500 nm thick on a mirror, with no reflection at its front, absorbs 67.2. With only the radiative loss of a perfect absorber with that gap, the film's efficiency would be 8.4%.", "The shift exceeds the gap that it corrects, so the strength of the absorption near the edge is uncertain. In a magnet one shift for all transitions is crude, and those within an ion's own shell, which colour many such crystals, are missing. With Pu, spin–orbit coupling could lower the edge by anything from almost nothing to about 1.2 eV, and no value from this spectrum is corrected for that. If p, d or f levels of Pu form a band edge, spin–orbit coupling mixes them, which can brighten a weak or forbidden transition, though not one that parity forbids. r²SCAN+rVV10 misplaces the f levels of Pu, so the transitions from or to them are unreliable.", "The remaining notes are on the crystal's structure and ground state.", "The ground state's moments on plutonium are the spins alone, without the orbital moments that spin–orbit coupling brings. The real moments on plutonium, and their order, may be quite different, or they may vanish."], "on_the_method": {"known_error": "Our tests don't cover a spectrum that fails its checks."}}, "run_times": {"this_property": ["HSE06 single point with band energies, 4 runs (20 atoms, 24 k-points, spin-polarised): from 21 min (bands at 6 k-points) to 38 min (bands at 15 k-points) on 32 vCPUs, summing to 2.1 h.", "PBEsol+U single point, with its SCF unconverged (20 atoms, 5 k-points, spin-polarised): 58 s on 4 vCPUs (Intel Xeon).", "PBEsol+U single point, 2 runs (20 atoms, 5 k-points, spin-polarised): 40 to 72 s each on 4 vCPUs (Intel Xeon).", "PBEsol+U search for the lowest filling of the orbitals (20 atoms, 5 k-points, spin-polarised, light settings): 3.6 min on 4 vCPUs (AMD EPYC).", "HSE06 single point with band energies, with its SCF unconverged, 2 runs (20 atoms, 24 k-points, bands at 6 k-points, spin-polarised): 4.9 to 7.2 min each on 32 vCPUs (Intel Xeon).", "r²SCAN+rVV10 single point with independent-particle optics, 2 runs (20 atoms, 216 k-points, spin-polarised): 4.8 min (1 k-point for the optics, 122 empty bands) and 1.8 h (190 empty bands, k·p interpolation between the k-points) on 16 vCPUs (Intel Xeon).", "Together these used 105 vCPU-hours."]}}